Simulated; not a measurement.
{"formula": "VNi4Pd2", "space_group": "P1", "property": "Bader charges", "method": {"name": "r²SCAN, with Bader's analysis of the density", "program": "our DFT code", "known_error": "In our tests on over 100 crystals, our DFT code's and VASP's mean charges of an element differed by 0.01 e in the median, and by about 0.3 e at most, in perchlorates, where our DFT code's match a calculation with all the electrons."}, "notes": ["Sites are numbered by element in the order of the structure's list, and are given only where an element's atoms differ by 0.05 e or more.", "A Bader charge is not an oxidation state: in a salt it's usually smaller, and in an alloy it also counts how the atoms share the space.", "Our own script averages the atoms' charges, and gives any maximum of the density on a bond between two like atoms of a non-metal or metalloid to those atoms.", "Electrons between the atoms, as in an electride, count as an atom's unless the density has a maximum there."], "caution": "The crystal's structure or ground state is in some doubt; see the notes after the results.", "structure": {"cell": {"a": 5.209, "b": 5.693, "c": 6.813, "alpha": 114.72, "beta": 100.65, "gamma": 103.26}, "sites": [["V", "1a", 0, 0, 0], ["V", "1a", 0.3489, 0.8638, 0.5768], ["Ni", "1a", 0.1316, 0.1113, 0.4127], ["Ni", "1a", 0.1968, 0.7069, 0.1335], ["Ni", "1a", 0.2877, 0.2672, 0.8538], ["Ni", "1a", 0.4969, 0.9906, 0.9929], ["Ni", "1a", 0.722, 0.6971, 0.1304], ["Ni", "1a", 0.7863, 0.2588, 0.863], ["Ni", "1a", 0.8816, 0.8625, 0.5759], ["Ni", "1a", 0.925, 0.4269, 0.2724], ["Pd", "1a", 0.0741, 0.5577, 0.7076], ["Pd", "1a", 0.4261, 0.4297, 0.2799], ["Pd", "1a", 0.5785, 0.5717, 0.7175], ["Pd", "1a", 0.6369, 0.108, 0.4173]], "relaxed_in": "r²SCAN", "starting_structure": "a calculated one from the Alexandria database"}, "values": {"mean_charges_e": {"V": 1.21, "Ni": -0.09, "Pd": -0.42}, "charges_of_unlike_sites_e": {"Ni1": -0.07, "Ni2": -0.06, "Ni3": -0.14, "Ni4": -0.13, "Ni5": 0.02, "Ni6": -0.14, "Ni7": -0.13, "Ni8": -0.08, "Pd1": -0.43, "Pd2": -0.48, "Pd3": -0.4, "Pd4": -0.38}, "mean_basin_volumes_Å3": {"V": 9.3, "Ni": 11.3, "Pd": 15.0}}, "ground_state": {"method": "r²SCAN", "program": "our DFT code", "energy_above_hull_meV_per_atom": 83, "magnetic_order": "ferrimagnetic", "kind_of_order_is_decided_in_this_method": false}, "notes_on_the_results": {"notes": ["The remaining notes are on the crystal's structure and ground state.", "The magnetic order is undecided, since the lowest states are too close to rank with confidence. DFT often gives a metal weak moments that the real one lacks, so this one's may not be real."]}, "run_times": {"this_property": ["Our DFT code, r²SCAN single point with Bader charges (14 atoms, 640 k-points, spin-polarised): 21 min on 16 vCPUs (Intel Xeon)."]}}